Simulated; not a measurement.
{"formula": "NiPdAs", "space_group": "P-62m", "property": "electric field gradients and quadrupole couplings", "method": {"name": "r²SCAN", "program": "our DFT code", "known_error": "In our tests on 74 crystals, 83 quadrupole couplings of various elements lay typically 10% from the measured ones, and within 25% four times in five, though small ones can be far off."}, "notes": ["The gradients are for atoms at rest. Vzz is the tensor's principal value of largest size. A coupling is the size of eQVzz/h, for the isotope's tabulated quadrupole moment Q (Stone, IAEA, INDC(NDS)-0833, 2021). A site's number counts its element's sites in the structure's order.", "The gradient at Ni is less sure than the known error says. In our repeats of gradients over 0.3 × 10²¹ V/m² that passed our other checks, our DFT code's and VASP's sizes differed by over a quarter at 17 of 48 sites of Ni and 12 of 44 of Ir, against 4% of all others.", "The remaining notes are on the crystal's structure and ground state.", "A real form can lie above another if it is made at high pressure or temperature. DFT can also misrank two forms, as r²SCAN puts rutile above anatase, and hcp Co above bcc."], "caution": "Some of these results are doubtful; see the notes after them.", "structure": {"cell": {"a": 6.176, "c": 3.753}, "sites": [["Ni", "3f", 0.2492, 0, 0], ["Pd", "3g", 0.5884, 0, 0.5], ["As", "1b", 0, 0, 0.5], ["As", "2c", "1/3", "2/3", 0]], "relaxed_in": "r²SCAN", "starting_structure": "a calculated one from the Materials Project"}, "values": {"sites": {"Ni": {"Vzz_1e21_V_per_m2": -1.3, "asymmetry": 0.46, "isotope": "61Ni", "quadrupole_coupling_size_MHz": 5.09, "highest_NQR_line_MHz": 2.63}, "Pd": {"Vzz_1e21_V_per_m2": null}, "As1": {"Vzz_1e21_V_per_m2": -7.06, "asymmetry": 0.0, "Vzz_axis": "along c", "isotope": "75As", "quadrupole_coupling_size_MHz": 53.1, "highest_NQR_line_MHz": 26.5}, "As2": {"Vzz_1e21_V_per_m2": 7.97, "asymmetry": 0.0, "Vzz_axis": "along c", "isotope": "75As", "quadrupole_coupling_size_MHz": 59.9, "highest_NQR_line_MHz": 30.0}}}, "ground_state": {"method": "r²SCAN", "program": "our DFT code", "energy_above_hull_meV_per_atom": 27, "magnetic_order": "none"}, "notes_on_the_results": {"notes": ["In 10²¹ V/m², Vzz comes out as +0.78 (asymmetry 0.73) at Pd. That isn't given as a value, since it's what is left of large parts that cancel, on which our codes have disagreed.", "By Löwdin's projections, As1's p orbital along the axis of Vzz holds 1.33 electrons, and the two across it 1.24 each on average; As2's p orbital along the axis of Vzz holds 1.19 electrons, and the two across it 1.26 each on average. These counts move charge from anions to cations, so they compare only between sites with like neighbours, and to about 0.03 electron. In our tests an imbalance of under 0.2 electron followed the gradient poorly.", "At Ni, a coarser mesh of k-points may change the gradient by up to a quarter, or by 0.04 × 10²¹ V/m² where it is small.", "The remaining notes are on the crystal's structure and ground state.", "The crystal lies 27 meV per atom above another structure of this formula, one built by analogy with a form of NiPdTe, in space group Pnma."]}, "run_times": {"this_property": ["Our DFT code, r²SCAN single point with electric field gradients (9 atoms, 3,718 k-points): 23 s on 16 vCPUs (AMD EPYC).", "Our DFT code, r²SCAN single point with electric field gradients (9 atoms, 2,057 k-points): 48 s on 4 vCPUs (AMD EPYC).", "Our DFT code, r²SCAN single point (9 atoms, 832 k-points): 36 s on 4 vCPUs (AMD EPYC).", "Together these used 12 vCPU-minutes."]}}